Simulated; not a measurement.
{"material": "amorphous Zr₇₉Nb₂₁ oxide", "family": "amorphous high-κ oxides", "design": {"base": "Zr", "second": "Nb", "second_percent": 21, "third": null, "third_percent": 0, "fourth": null, "fourth_percent": 0, "nitrogen": 0}, "nominal_atomic_percent": {"Nb": 6.76, "O": 67.79, "Zr": 25.44}, "method": "One cell of this glass, which learned potentials quenched from the melt and DFT then relaxed. One cell's values scatter about the glass's. Springs kept the hot anions from pairing. So fast a quench leaves more disorder than a real glass has, and the composition may really crystallise or unmix. VASP then calculated the cells in r²SCAN+rVV10 at one k-point, without spin. A cell counts as relaxed if no force is over 0.15 eV/Å. A learned potential proposes how the ions follow a strain or a field, and directions in which it slides are pinned. That can leave one cell's modulus a fifth too high. The moduli are Voigt's averages, an upper bound. Neighbours are counted within 1.32 times the cation's usual distance to its three nearest anions, and their means are over the cations. The mean bond length averages each kind of bond's median. The formation energy is from the elements' crystals and molecules, whose runs had their own cutoff and k-meshes, with no correction. The electrons' responses are plain r²SCAN's. The spectrum is of independent electrons on a finer mesh, with the empty bands raised by HSE06's shift. Tauc's line is fitted where α is 30,000 to 200,000 per cm, and no gap is given where it ends well below the cells' lowest transitions. The index is at 633 nm, from ε∞ in a finite field, with that spectrum's dispersion.", "check_against_measurements": {"summary": "Against measurements on dense films and bulk glasses of oxides and oxynitrides, this method's mean error, and its root-mean-square error in a change, were: density 1% low and 5% (45 cases); Young's modulus 18% low and 21% (29 cases); index 1% high and 3% (34 cases); dielectric constant κ 3% low and 37% (76 cases); Tauc gap 13% low and 23% (31 cases, and 1 with no value). Over amorphous materials of all sorts, they were 1% high and 2% for 50 bond lengths, and 1% high and 13% for 53 coordination numbers. No formation energy or thermal conductivity was compared.", "properties": {"density": {"bar": "met", "least_change_taken_as_resolved": "12%"}, "Young's modulus": {"bar": "missed, with an error in a change of 21% (23% among films), against a bar of 11% and 64% for predicting no change", "least_change_taken_as_resolved": "26%"}, "refractive index": {"bar": "missed, with an error in a change of 4.1% among films, against a bar of 3.5% and 19% for predicting no change", "least_change_taken_as_resolved": "7%"}, "dielectric constant κ": {"bar": "missed, with an error in a change of 37% (45% among films), against a bar of 15% and 90% for predicting no change", "least_change_taken_as_resolved": "57%"}, "Tauc gap": {"bar": "missed, with an error in a change of 23%, against a bar of 9% and 39% for predicting no change", "least_change_taken_as_resolved": "26%"}, "mean bond length": {"bar": "missed, with an error in a change of 2.7% among films, against a bar of 2% and 22% for predicting no change", "least_change_taken_as_resolved": "4%"}, "mean coordination number": {"bar": "missed, with an error in a change of 13% (15% among films), against a bar of 10% and 69% for predicting no change", "least_change_taken_as_resolved": "17%"}}}, "known_limit": "In the comparison with measurements, five of nine films with much La or Zr had a calculated κ of 1.6 to 1.8 times the measured one, though two of LaLuO₃ had a third too little. So a rise in κ that comes from adding either may not be real.", "atoms_in_the_cell": {"Nb": 8, "O": 70, "Zr": 25}, "density_g_per_cm3": 5.259, "youngs_modulus_gpa": 95.423, "mean_coordination": 6.273, "mean_bond_length_angstrom": 2.097, "formation_energy_ev_per_atom": -3.435, "static_dielectric_constant": 23.463, "refractive_index": 2.206, "tauc_gap_ev": 4.58, "bulk_modulus_gpa": 88.168, "shear_modulus_gpa": 36.156, "electronic_dielectric_constant": 4.675, "hse06_gap_between_levels_at_gamma_ev": 4.516, "failures": [], "structure_from_the_learned_potential": {"cubic_cell_side_angstrom": 10.96, "positions_angstrom": {"Nb": [[2.054, 1.254, 2.079], [7.625, 1.265, 2.64], [5.968, 5.444, 7.99], [0.255, 4.831, 4.391], [2.822, 7.481, 2.946], [7.161, 2.719, 8.919], [3.994, 4.397, 1.041], [9.225, 4.345, 1.952]], "O": [[9.542, 0.628, 9.545], [8.875, 2.449, 1.858], [2.429, 1.394, 6.063], [0.514, 3.49, 8.609], [0.701, 5.888, 9.413], [3.688, 0.785, 3.652], [7.469, 4.794, 1.453], [7.463, 10.291, 6.332], [6.838, 9.44, 9.475], [9.054, 3.33, 9.154], [7.815, 2.269, 7.212], [2.533, 5.987, 1.793], [5.015, 4.434, 2.652], [7.245, 1.532, 10.534], [3.373, 9.275, 3.911], [7.922, 5.396, 7.342], [5.674, 10.088, 0.629], [3.949, 5.911, 8.143], [0.965, 1.908, 0.755], [9.37, 9.237, 8.272], [0.662, 9.719, 6.016], [0.922, 10.281, 1.017], [3.372, 0.192, 1.102], [6.323, 10.856, 3.917], [7.19, 5.984, 3.866], [3.766, 3.845, 5.073], [1.149, 9.2, 8.824], [5.773, 1.249, 8.693], [10.388, 3.959, 0.298], [10.652, 1.386, 6.862], [10.708, 7.039, 7.381], [3.593, 8.703, 9.812], [0.295, 4.785, 2.507], [4.699, 3.05, 10.94], [0.957, 3.17, 4.656], [1.74, 6.113, 4.49], [10.176, 6.59, 4.768], [3.049, 2.881, 2.299], [10.189, 4.442, 6.244], [1.105, 0.495, 3.508], [4.14, 8.208, 1.683], [5.627, 5.729, 6.175], [1.824, 4.874, 6.783], [0.736, 7.624, 0.349], [3.457, 10.329, 6.914], [9.575, 6.153, 1.102], [8.178, 10.763, 1.571], [9.526, 8.942, 10.915], [2.346, 4.413, 10.799], [5.595, 3.616, 7.927], [9.331, 8.911, 3.223], [1.057, 0.761, 9.23], [6.9, 7.502, 0.984], [2.898, 2.871, 8.091], [6.19, 8.497, 3.32], [6.915, 4.519, 9.697], [5.747, 1.351, 1.958], [3.646, 0.466, 9.527], [4.909, 5.944, 0.498], [5.183, 1.584, 5.856], [4.196, 6.645, 3.972], [5.461, 8.336, 7.246], [6.796, 2.578, 4.04], [9.112, 6.47, 9.389], [1.077, 8.209, 3.186], [8.003, 7.818, 5.792], [8.571, 0.619, 4.185], [6.369, 6.946, 9.31], [2.572, 7.562, 6.384], [9.243, 4.386, 3.87]], "Zr": [[5.163, 1.049, 10.8], [3.627, 8.565, 7.742], [1.119, 2.773, 6.641], [9.974, 4.973, 8.174], [0.616, 7.691, 5.751], [10.644, 7.842, 9.433], [8.191, 10.467, 10.542], [7.401, 8.749, 7.563], [7.15, 1.272, 5.657], [4.042, 1.315, 7.55], [10.691, 2.27, 10.064], [10.651, 8.87, 1.724], [4.872, 10.166, 2.677], [4.696, 2.617, 3.862], [5.376, 8.235, 10.746], [8.377, 5.809, 5.374], [7.755, 9.319, 4.296], [10.79, 10.71, 7.893], [3.568, 5.644, 5.774], [2.138, 10.332, 10.321], [0.776, 5.594, 0.625], [2.287, 10.68, 4.971], [5.893, 6.513, 2.593], [2.389, 4.699, 8.749], [7.743, 6.061, 10.81]]}}, "structure_relaxed_by_dft": {"cubic_cell_side_angstrom": 10.937, "positions_angstrom": {"Nb": [[2.027, 1.211, 2.081], [7.62, 1.287, 2.65], [5.939, 5.425, 7.966], [0.272, 4.805, 4.384], [2.818, 7.473, 2.947], [7.134, 2.708, 8.925], [3.979, 4.387, 1.03], [9.22, 4.346, 1.94]], "O": [[9.493, 0.606, 9.566], [8.863, 2.454, 1.823], [2.372, 1.337, 6.103], [0.491, 3.509, 8.598], [0.693, 5.904, 9.408], [3.653, 0.769, 3.651], [7.451, 4.809, 1.468], [7.428, 10.259, 6.336], [6.82, 9.388, 9.448], [9.013, 3.323, 9.165], [7.764, 2.289, 7.209], [2.551, 5.961, 1.796], [5.008, 4.429, 2.647], [7.216, 1.529, 10.549], [3.402, 9.227, 3.905], [7.886, 5.412, 7.34], [5.717, 10.082, 0.625], [3.924, 5.919, 8.084], [0.921, 1.911, 0.793], [9.363, 9.202, 8.244], [0.659, 9.699, 6.022], [0.98, 10.297, 1.034], [3.383, 0.184, 1.091], [6.306, 10.86, 3.936], [7.21, 6.012, 3.843], [3.68, 3.807, 5.022], [1.144, 9.186, 8.805], [5.772, 1.206, 8.69], [10.372, 3.98, 0.285], [10.559, 1.41, 6.883], [10.673, 7.011, 7.366], [3.619, 8.73, 9.746], [0.312, 4.755, 2.497], [4.716, 3.055, 10.899], [0.915, 3.117, 4.644], [1.762, 6.099, 4.433], [10.181, 6.55, 4.739], [3.057, 2.849, 2.261], [10.125, 4.431, 6.23], [1.089, 0.44, 3.511], [4.128, 8.192, 1.659], [5.621, 5.59, 6.124], [1.761, 4.89, 6.729], [0.749, 7.635, 0.382], [3.565, 10.297, 6.879], [9.573, 6.153, 1.101], [8.175, 10.717, 1.632], [9.512, 8.938, 10.916], [2.353, 4.414, 10.75], [5.53, 3.586, 7.958], [9.357, 8.886, 3.259], [1.03, 0.771, 9.211], [6.893, 7.5, 0.976], [2.861, 2.902, 8.033], [6.191, 8.497, 3.294], [6.881, 4.526, 9.668], [5.727, 1.357, 1.98], [3.599, 0.543, 9.501], [4.909, 5.928, 0.488], [5.163, 1.618, 5.823], [4.211, 6.632, 3.959], [5.495, 8.184, 7.18], [6.801, 2.586, 4.034], [9.075, 6.488, 9.36], [1.085, 8.215, 3.207], [8.04, 7.806, 5.765], [8.563, 0.614, 4.19], [6.331, 6.917, 9.307], [2.577, 7.558, 6.323], [9.238, 4.368, 3.858]], "Zr": [[5.134, 1.059, 10.793], [3.671, 8.519, 7.682], [1.079, 2.756, 6.634], [9.936, 4.982, 8.158], [0.609, 7.67, 5.738], [10.623, 7.837, 9.428], [8.123, 10.44, 10.574], [7.419, 8.694, 7.545], [7.134, 1.265, 5.649], [4.043, 1.356, 7.528], [10.649, 2.264, 10.06], [10.639, 8.905, 1.742], [4.88, 10.143, 2.675], [4.684, 2.603, 3.831], [5.374, 8.225, 10.714], [8.371, 5.781, 5.36], [7.752, 9.31, 4.284], [10.751, 10.688, 7.872], [3.563, 5.611, 5.723], [2.155, 10.322, 10.276], [0.792, 5.601, 0.636], [2.293, 10.63, 4.972], [5.89, 6.489, 2.581], [2.355, 4.719, 8.708], [7.728, 6.053, 10.787]]}}, "run_times": ["melt and quench on the learned potential PET-MAD-S 1.6 (with VASP's single points, to correct its pressure), 6 runs (96 to 103 atoms): 2,955 to 6,597 s each on 4 vCPUs (AMD EPYC, Intel Xeon).", "r²SCAN+rVV10 relaxation in VASP, 6 runs (96 to 103 atoms): 347 to 979 s each on 16 vCPUs (AMD EPYC, Intel Xeon).", "r²SCAN response to a field in VASP, 4 runs (96 to 103 atoms): 2,160 to 2,934 s each on 16 vCPUs (AMD EPYC).", "r²SCAN+rVV10 force constants in VASP, 4 runs (96 to 103 atoms): 561 to 659 s each on 16 vCPUs (AMD EPYC).", "r²SCAN+rVV10 elastic constants in VASP, 6 runs (96 to 103 atoms): 706 to 2,052 s each on 16 vCPUs (AMD EPYC, Intel Xeon).", "HSE06 levels in VASP, 4 runs (96 to 103 atoms): 186 to 424 s each on 16 vCPUs (AMD EPYC, Intel Xeon).", "r²SCAN optical spectrum in VASP, 4 runs (96 to 103 atoms): 902 to 1,196 s each on 16 vCPUs (AMD EPYC, Intel Xeon)."]}